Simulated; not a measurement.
{"material": "PdGe on InP(110)", "family": "semiconductors under one contact", "design": {"semiconductor": "InP", "face": "(110)", "contact": "PdGe"}, "name": "PdGe on InP(110)", "semiconductor": "InP", "semiconductor_face": "(110)", "contact": "PdGe", "contact_structure": "MnP type", "contact_space_group": "Pnma", "spin": "none, so any magnetic order is left out", "terminating_element": null, "segregated_element": null, "method": "Periodic cells of alternating semiconductor and contact, each with two interfaces and its own orientation of the contact, which takes the strain. The learned potential PET-MAD chose each cell's endings and arrangement. Our DFT code then relaxed all but the semiconductor's middle in r²SCAN (PAW, 480 eV). A barrier joins r²SCAN's Fermi level to the bulk's HSE06 band edges through the electrostatic potential in that middle, with spin–orbit coupling in the valence edge. It and the interface energy are means of the cell's two interfaces. The interface energy is against the bulk semiconductor and the strained contact, whose strain energy is the learned potential's, at the chemical potentials given, which are in the middle of any range that is left free, and against the pure element for any added atoms. That with no reservoir has each cell at the potentials that favour it least, of those that the two crystals allow. A relaxation has settled once its forces are under 0.12 eV/Å and the next step promises under 0.03 eV, or once they are under 0.35 eV/Å and two steps have gained under 0.03 eV.", "check_against_measurements": {"summary": "The calculated electron barriers were compared with 84 published values, for cleanly laid metals and a few silicides on 16 semiconductors, and their difference between two semiconductors under one contact was 0.42 eV off (root mean square), or 0.38 eV without two partly finished cases. Diamond, SiC, GaN and ZnO were then set aside, as their barriers had been 0.6 to 1.2 eV off in separate checks of changing the contact, and on the other eleven it was 0.30 eV off, against 0.58 eV for predicting none, with barriers that were 0.16 eV too low on average, and nearly 0.4 eV on ZnS, ZnTe and CdTe. The difference between two contacts on one III–V crystal was worse than predicting none, and so was that between two nitrides or other such compounds on Si or Ge. On Ge, counting a later comparison, six of the seven contacts that were calculated under 0.35 eV measure 0.49 to 0.60. The ordered alloys, InAs, GaSb, AlSb, AlP, BP, BAs, BeTe, CdSe, the polar faces of CdS, compound contacts on any of these but Si and Ge, hole barriers, interface energies and the effect of changing the face are unchecked.", "properties": {"electron barrier": {"bar": "missed, with an error in a change of 0.42 eV, against a bar of 0.40 and 1.50 for predicting no change, once two partly finished cases are counted", "least_change_taken_as_resolved": "0.45 eV"}}, "failed": {"a barrier's change between two contacts on one III–V crystal": "an error in a change of 0.22 eV, against a bar of 0.40 and 0.17 for predicting no change", "a barrier's change between two nitrides or other such compounds on Si or Ge": "an error in a change of 0.36 eV, against a bar of 0.40 and 0.26 for predicting no change"}}, "notes": ["every interface is clean and at 0 K; the search lets the outer 3 to 4 Å of each crystal mix, which for a reactive metal can take up most or all of the contact, as that may be only 11 Å thick", "the search is short and can miss the lowest arrangement, and the barriers have no image lowering or band bending", "the k-mesh is shifted to leave out the zone's centre, so states at a band's very edge aren't sampled; a negative barrier means that the Fermi level lies in the band, and its size is rough", "VASP supplied the band edges' small steps from the k-mesh to the true extrema, and the spin–orbit shift"], "electron_barrier_eV": 0.33, "hole_barrier_eV": 1.01, "hse06_band_gap_eV": 1.34, "interface_energy_J_per_m2": 0.75, "interface_energy_with_no_reservoir_J_per_m2": 1.07, "values_are": "means over the cells", "cells_without_a_result": 0, "barrier_standard_error_eV": 0.1, "barrier_standard_error_is": "from the 0.14 eV by which such a contact's cells usually scatter", "chemical_potentials_against_the_elements_eV": {"In": -0.38, "P": -0.38, "Pd": -0.42, "Ge": -0.42}, "cells": [{"contact_face": "(001)", "contact_strains_percent": [2.2, -6.1], "area_angstrom2": 98.6, "formula": "Ge50In47P46Pd60", "electron_barrier_eV": 0.24, "hole_barrier_eV": 1.1, "interface_energy_J_per_m2": 0.67, "rough_electron_barriers_at_the_semiconductors_upper_and_lower_faces_from_the_field_in_its_middle_eV": [0.31, 0.17], "k_mesh": [4, 2, 1], "largest_force_eV_per_angstrom": 0.072, "relaxation_settled": true, "thickest_mixed_layer_angstrom": 0.0, "contact_atoms": 110, "contact_atoms_over_3.6_angstrom_from_the_semiconductors": 82, "structure_from_the_learned_potential": {"lattice_angstrom": [[0.0, 5.904, 0.0], [-16.698, 0.0, 0.0], [3.139, -1.496, 41.651]], "species": ["Pd", "Pd", "Pd", "Pd", "Pd", "Ge", "Ge", "Ge", "Ge", "Ge", "Ge", "Ge", "Ge", "Ge", "Ge", "Pd", "Pd", "Pd", "Pd", "Pd", "Pd", "Pd", "Pd", "Pd", "Pd", "P", "P", "P", "P", "In", "In", "In", "In", "In", "In", "In", "P", "P", "P", "P", "In", "P", "P", "P", "P", "In", "In", "In", "In", "In", "In", "In", "In", "P", "P", "P", "P", "In", "In", "In", "In", "P", "P", "P", "P", "In", "In", "In", "In", "P", "P", "P", "P", "In", "In", "In", "In", "P", "P", "P", "P", "In", "In", "In", "In", "P", "P", "P", "P", "In", "In", "In", "In", "P", "P", "P", "P", "P", "P", "In", "In", "In", "P", "P", "In", "In", "In", "P", "P", "P", "In", "In", "P", "In", "In", "In", "P", "P", "Pd", "Pd", "Pd", "Pd", "Pd", "Pd", "Pd", "Pd", "Pd", "Pd", "Ge", "Ge", "Ge", "Ge", "Ge", "Ge", "Ge", "Ge", "Ge", "Ge", "Pd", "Pd", "Pd", "Pd", "Pd", "Pd", "Pd", "Pd", "Pd", "Pd", "Ge", "Ge", "Ge", "Ge", "Ge", "Ge", "Ge", "Ge", "Ge", "Ge", "Pd", "Pd", "Pd", "Pd", "Pd", "Pd", "Pd", "Pd", "Pd", "Pd", "Ge", "Ge", "Ge", "Ge", "Ge", "Ge", "Ge", "Ge", "Ge", "Ge", "Pd", "Pd", "Pd", "Pd", "Pd", "Pd", "Pd", "Pd", "Pd", "Pd", "Ge", "Ge", "Ge", "Ge", "Ge", "Ge", "Ge", "Ge", "Ge", "Ge", "Pd", "Pd", "Pd", "Pd", "Pd"], "cartesian_positions_angstrom": [[-14.43, 0.471, -16.311], [-11.056, 0.446, -16.243], [-4.407, 0.432, -16.177], [-1.02, 0.466, -16.19], [-7.753, 0.447, -16.163], [-12.732, 2.3, -15.437], [-16.083, 2.328, -15.412], [-2.724, 2.27, -15.354], [-9.405, 2.297, -15.351], [-6.07, 2.259, -15.329], [-14.412, 4.51, -14.552], [-4.383, 4.484, -14.419], [-11.125, 4.514, -14.459], [-7.763, 4.595, -14.384], [-1.007, 4.633, -14.408], [-12.808, 0.379, -13.93], [-15.877, 0.47, -13.819], [-9.543, 0.42, -13.759], [-2.785, 0.399, -13.742], [-5.988, 0.381, -13.704], [-6.116, 3.32, -13.078], [-2.613, 3.338, -13.087], [-9.452, 3.378, -13.066], [-16.039, 3.419, -13.084], [-12.834, 3.359, -13.089], [-14.518, 1.723, -11.941], [-10.433, 1.635, -11.655], [-2.059, 1.563, -11.566], [-6.281, 1.556, -11.474], [-4.194, 0.079, -11.371], [-0.036, 5.878, -11.398], [-8.336, 0.041, -11.362], [-12.472, 0.036, -11.361], [-14.613, 2.888, -9.566], [-10.406, 2.942, -9.432], [-2.098, 2.958, -9.408], [-4.163, 4.436, -9.371], [-12.527, 4.405, -9.37], [-16.671, 4.408, -9.357], [-8.346, 4.432, -9.344], [-6.25, 2.985, -9.352], [-14.603, 1.506, -7.372], [-10.45, 1.482, -7.324], [-2.068, 1.481, -7.317], [-6.254, 1.473, -7.296], [-4.16, 5.919, -7.284], [-12.538, 5.913, -7.286], [-16.674, 5.922, -7.282], [-8.357, 0.027, -7.273], [-10.436, 2.952, -5.218], [-6.262, 2.952, -5.218], [-2.087, 2.952, -5.218], [-14.611, 2.952, -5.218], [-12.524, 4.428, -5.218], [-8.349, 4.428, -5.218], [-4.174, 4.428, -5.218], [0.0, 4.428, -5.218], [-8.349, 0.0, -3.131], [-4.174, 0.0, -3.131], [0.0, 0.0, -3.131], [-12.524, 0.0, -3.131], [-10.436, 1.476, -3.131], [-6.262, 1.476, -3.131], [-2.087, 1.476, -3.131], [-14.611, 1.476, -3.131], [-6.262, 2.952, -1.044], [-2.087, 2.952, -1.044], [-14.611, 2.952, -1.044], [-10.436, 2.952, -1.044], [-8.349, 4.428, -1.044], [-4.174, 4.428, -1.044], [0.0, 4.428, -1.044], [-12.524, 4.428, -1.044], [-4.174, 0.0, 1.044], [0.0, 0.0, 1.044], [-12.524, 0.0, 1.044], [-8.349, 0.0, 1.044], [-6.262, 1.476, 1.044], [-2.087, 1.476, 1.044], [-14.611, 1.476, 1.044], [-10.436, 1.476, 1.044], [-2.087, 2.952, 3.131], [-14.611, 2.952, 3.131], [-10.436, 2.952, 3.131], [-6.262, 2.952, 3.131], [-4.174, 4.428, 3.131], [0.0, 4.428, 3.131], [-12.524, 4.428, 3.131], [-8.349, 4.428, 3.131], [0.0, 0.0, 5.218], [-12.524, 0.0, 5.218], [-8.349, 0.0, 5.218], [-4.174, 0.0, 5.218], [-2.087, 1.476, 5.218], [-14.611, 1.476, 5.218], [-10.436, 1.476, 5.218], [-6.262, 1.476, 5.218], [-12.528, 4.372, 7.243], [-0.0, 4.376, 7.246], [-2.092, 2.946, 7.31], [-10.44, 2.942, 7.313], [-6.269, 2.992, 7.316], [-8.36, 4.472, 7.338], [-4.176, 4.472, 7.34], [-14.616, 2.885, 7.367], [-12.628, 5.782, 9.357], [-16.607, 5.788, 9.361], [-14.614, 1.432, 9.486], [-2.018, 1.499, 9.471], [-10.516, 1.491, 9.475], [-8.378, 0.026, 9.529], [-4.155, 0.028, 9.533], [-6.267, 1.636, 9.578], [-9.726, 3.658, 10.856], [-2.807, 3.656, 10.855], [-6.267, 3.992, 10.85], [-16.313, 3.959, 11.228], [-12.916, 3.96, 11.234], [-14.614, 2.219, 11.772], [-0.961, 1.954, 11.816], [-11.568, 1.957, 11.824], [-7.777, 1.846, 11.832], [-4.754, 1.846, 11.837], [-4.425, 4.919, 12.598], [-8.106, 4.918, 12.602], [-14.617, 4.857, 12.711], [-1.191, 4.928, 12.705], [-11.343, 4.93, 12.714], [-2.844, 0.888, 13.211], [-9.686, 0.889, 13.212], [-13.072, 0.822, 13.392], [-16.163, 0.821, 13.39], [-6.266, 0.622, 13.338], [-7.949, 2.977, 14.13], [-4.575, 2.979, 14.13], [-1.241, 3.019, 14.233], [-11.293, 3.018, 14.24], [-14.618, 2.999, 14.32], [-2.901, 4.892, 15.027], [-9.629, 4.893, 15.027], [-6.262, 4.771, 15.04], [-12.988, 4.869, 15.127], [-16.253, 4.868, 15.126], [-6.258, 1.866, 15.715], [-9.591, 1.907, 15.732], [-12.927, 1.908, 15.832], [-16.312, 1.907, 15.829], [-2.932, 1.906, 15.733], [-4.592, 0.053, 16.546], [-7.934, 0.053, 16.54], [-11.255, 0.065, 16.588], [-14.621, 0.084, 16.659], [-1.281, 0.065, 16.598], [-6.254, 3.733, 17.432], [-9.588, 3.768, 17.42], [-12.942, 3.772, 17.513], [-16.307, 3.772, 17.508], [-2.936, 3.768, 17.42], [-4.587, 1.909, 18.236], [-7.924, 1.911, 18.226], [-11.239, 1.928, 18.258], [-14.632, 1.942, 18.299], [-1.299, 1.924, 18.274], [-4.592, 4.864, 18.991], [-7.916, 4.866, 18.98], [-11.238, 4.876, 19.01], [-14.632, 4.881, 19.049], [-1.297, 4.872, 19.026], [-6.258, 0.805, 19.789], [-9.577, 0.813, 19.796], [-12.929, 0.814, 19.799], [-16.316, 0.811, 19.828], [-2.949, 0.806, 19.83], [-4.586, 3.003, 20.674], [-7.91, 3.008, 20.663], [-11.264, 3.016, 20.688], [-14.634, 3.008, 20.712], [-1.272, 3.008, 20.705], [-6.246, 4.848, 21.478], [-9.572, 4.85, 21.462], [-12.954, 4.852, 21.473], [-16.307, 4.851, 21.512], [-2.942, 4.845, 21.514], [-6.248, 1.892, 22.223], [-9.575, 1.897, 22.214], [-12.945, 1.893, 22.222], [-16.306, 1.9, 22.257], [-2.936, 1.894, 22.254], [-4.602, 0.054, 23.07], [-7.918, 0.057, 23.029], [-11.262, 0.064, 22.989], [-14.621, 0.067, 23.043], [-1.272, 0.049, 23.072], [-6.24, 3.747, 23.908], [-9.585, 3.76, 23.88], [-12.968, 3.752, 23.879], [-16.291, 3.759, 23.948], [-2.937, 3.742, 23.953], [-4.594, 1.906, 24.759], [-7.91, 1.918, 24.715], [-11.267, 1.925, 24.682], [-14.637, 1.924, 24.737], [-1.265, 1.899, 24.753]]}, "structure_relaxed_in_r2scan": {"lattice_angstrom": [[0.0, 5.904, 0.0], [-16.698, 0.0, 0.0], [3.135, -1.522, 41.606]], "species": ["Pd", "Pd", "Pd", "Pd", "Pd", "Ge", "Ge", "Ge", "Ge", "Ge", "Ge", "Ge", "Ge", "Ge", "Ge", "Pd", "Pd", "Pd", "Pd", "Pd", "Pd", "Pd", "Pd", "Pd", "Pd", "P", "P", "P", "P", "In", "In", "In", "In", "In", "In", "In", "P", "P", "P", "P", "In", "P", "P", "P", "P", "In", "In", "In", "In", "In", "In", "In", "In", "P", "P", "P", "P", "In", "In", "In", "In", "P", "P", "P", "P", "In", "In", "In", "In", "P", "P", "P", "P", "In", "In", "In", "In", "P", "P", "P", "P", "In", "In", "In", "In", "P", "P", "P", "P", "In", "In", "In", "In", "P", "P", "P", "P", "P", "P", "In", "In", "In", "P", "P", "In", "In", "In", "P", "P", "P", "In", "In", "P", "In", "In", "In", "P", "P", "Pd", "Pd", "Pd", "Pd", "Pd", "Pd", "Pd", "Pd", "Pd", "Pd", "Ge", "Ge", "Ge", "Ge", "Ge", "Ge", "Ge", "Ge", "Ge", "Ge", "Pd", "Pd", "Pd", "Pd", "Pd", "Pd", "Pd", "Pd", "Pd", "Pd", "Ge", "Ge", "Ge", "Ge", "Ge", "Ge", "Ge", "Ge", "Ge", "Ge", "Pd", "Pd", "Pd", "Pd", "Pd", "Pd", "Pd", "Pd", "Pd", "Pd", "Ge", "Ge", "Ge", "Ge", "Ge", "Ge", "Ge", "Ge", "Ge", "Ge", "Pd", "Pd", "Pd", "Pd", "Pd", "Pd", "Pd", "Pd", "Pd", "Pd", "Ge", "Ge", "Ge", "Ge", "Ge", "Ge", "Ge", "Ge", "Ge", "Ge", "Pd", "Pd", "Pd", "Pd", "Pd"], "cartesian_positions_angstrom": [[-14.402, 0.51, -16.298], [-11.062, 0.5, -16.226], [-4.391, 0.491, -16.163], [-1.052, 0.493, -16.162], [-7.743, 0.484, -16.125], [-12.727, 2.329, -15.467], [-16.092, 2.321, -15.426], [-2.733, 2.29, -15.388], [-9.391, 2.304, -15.377], [-6.06, 2.272, -15.352], [-14.38, 4.523, -14.587], [-4.388, 4.526, -14.483], [-11.151, 4.53, -14.518], [-7.773, 4.566, -14.402], [-0.992, 4.573, -14.443], [-12.807, 0.416, -13.906], [-15.906, 0.456, -13.816], [-9.528, 0.42, -13.73], [-2.742, 0.4, -13.714], [-6.01, 0.393, -13.678], [-6.054, 3.323, -13.098], [-2.704, 3.332, -13.111], [-9.515, 3.372, -13.074], [-15.972, 3.416, -13.074], [-12.809, 3.357, -13.066], [-14.495, 1.721, -11.963], [-10.518, 1.656, -11.674], [-2.032, 1.581, -11.568], [-6.298, 1.556, -11.47], [-4.188, 0.094, -11.396], [-0.028, 5.857, -11.407], [-8.366, 0.064, -11.364], [-12.486, -0.062, -11.376], [-14.613, 2.852, -9.582], [-10.395, 2.917, -9.436], [-2.112, 2.944, -9.409], [-4.165, 4.446, -9.384], [-12.528, 4.363, -9.348], [-16.677, 4.38, -9.363], [-8.349, 4.432, -9.354], [-6.245, 2.987, -9.367], [-14.607, 1.496, -7.365], [-10.446, 1.475, -7.315], [-2.073, 1.477, -7.31], [-6.257, 1.483, -7.299], [-4.165, 5.917, -7.293], [-12.539, 5.904, -7.293], [-16.676, 5.907, -7.295], [-8.352, 0.02, -7.281], [-10.436, 2.952, -5.218], [-6.262, 2.952, -5.218], [-2.087, 2.952, -5.218], [-14.611, 2.952, -5.218], [-12.524, 4.428, -5.218], [-8.349, 4.428, -5.218], [-4.174, 4.428, -5.218], [0.0, 4.428, -5.218], [-8.349, 0.0, -3.131], [-4.174, 0.0, -3.131], [0.0, 0.0, -3.131], [-12.524, 0.0, -3.131], [-10.436, 1.476, -3.131], [-6.262, 1.476, -3.131], [-2.087, 1.476, -3.131], [-14.611, 1.476, -3.131], [-6.262, 2.952, -1.044], [-2.087, 2.952, -1.044], [-14.611, 2.952, -1.044], [-10.436, 2.952, -1.044], [-8.349, 4.428, -1.044], [-4.174, 4.428, -1.044], [0.0, 4.428, -1.044], [-12.524, 4.428, -1.044], [-4.174, 0.0, 1.044], [0.0, 0.0, 1.044], [-12.524, 0.0, 1.044], [-8.349, 0.0, 1.044], [-6.262, 1.476, 1.044], [-2.087, 1.476, 1.044], [-14.611, 1.476, 1.044], [-10.436, 1.476, 1.044], [-2.087, 2.952, 3.131], [-14.611, 2.952, 3.131], [-10.436, 2.952, 3.131], [-6.262, 2.952, 3.131], [-4.174, 4.428, 3.131], [0.0, 4.428, 3.131], [-12.524, 4.428, 3.131], [-8.349, 4.428, 3.131], [0.0, 0.0, 5.218], [-12.524, 0.0, 5.218], [-8.349, 0.0, 5.218], [-4.174, 0.0, 5.218], [-2.087, 1.476, 5.218], [-14.611, 1.476, 5.218], [-10.436, 1.476, 5.218], [-6.262, 1.476, 5.218], [-12.53, 4.368, 7.239], [0.002, 4.37, 7.24], [-2.1, 2.937, 7.325], [-10.428, 2.936, 7.327], [-6.264, 3.01, 7.325], [-8.361, 4.491, 7.367], [-4.167, 4.491, 7.367], [-14.613, 2.87, 7.379], [-12.614, 5.745, 9.374], [-16.614, 5.749, 9.374], [-14.612, 1.386, 9.486], [-2.01, 1.483, 9.476], [-10.521, 1.482, 9.48], [-8.366, 0.031, 9.586], [-4.165, 0.03, 9.587], [-6.266, 1.672, 9.593], [-9.789, 3.656, 10.867], [-2.747, 3.647, 10.868], [-6.268, 4.02, 10.776], [-16.3, 3.945, 11.231], [-12.925, 3.945, 11.241], [-14.612, 2.202, 11.742], [-0.922, 1.925, 11.782], [-11.6, 1.925, 11.788], [-7.789, 1.865, 11.796], [-4.748, 1.865, 11.789], [-4.423, 4.926, 12.513], [-8.109, 4.924, 12.518], [-14.615, 4.853, 12.712], [-1.167, 4.94, 12.695], [-11.361, 4.937, 12.711], [-2.837, 0.872, 13.257], [-9.694, 0.871, 13.266], [-13.088, 0.834, 13.423], [-16.14, 0.832, 13.421], [-6.265, 0.63, 13.319], [-7.958, 3.012, 14.117], [-4.568, 3.013, 14.11], [-1.259, 3.031, 14.234], [-11.273, 3.031, 14.25], [-14.619, 3.014, 14.363], [-2.932, 4.866, 15.009], [-9.592, 4.866, 15.02], [-6.263, 4.777, 14.996], [-12.978, 4.866, 15.141], [-16.261, 4.864, 15.137], [-6.259, 1.871, 15.661], [-9.578, 1.896, 15.73], [-12.904, 1.901, 15.82], [-16.337, 1.899, 15.817], [-2.948, 1.891, 15.721], [-4.609, 0.05, 16.549], [-7.909, 0.053, 16.552], [-11.239, 0.06, 16.596], [-14.623, 0.087, 16.661], [-1.297, 0.059, 16.601], [-6.255, 3.735, 17.407], [-9.579, 3.756, 17.421], [-12.935, 3.772, 17.503], [-16.311, 3.771, 17.502], [-2.948, 3.754, 17.41], [-4.604, 1.926, 18.212], [-7.901, 1.93, 18.211], [-11.255, 1.939, 18.247], [-14.63, 1.954, 18.276], [-1.288, 1.935, 18.256], [-4.6, 4.87, 18.982], [-7.908, 4.874, 18.977], [-11.236, 4.886, 19.006], [-14.625, 4.89, 19.043], [-1.311, 4.879, 19.014], [-6.253, 0.809, 19.784], [-9.57, 0.819, 19.778], [-12.933, 0.818, 19.79], [-16.315, 0.808, 19.807], [-2.956, 0.808, 19.804], [-4.589, 3.004, 20.644], [-7.908, 3.004, 20.644], [-11.262, 3.011, 20.662], [-14.633, 3.006, 20.688], [-1.281, 3.004, 20.676], [-6.247, 4.836, 21.454], [-9.573, 4.838, 21.441], [-12.945, 4.84, 21.449], [-16.317, 4.835, 21.478], [-2.94, 4.836, 21.484], [-6.236, 1.885, 22.194], [-9.586, 1.887, 22.183], [-12.946, 1.892, 22.193], [-16.308, 1.888, 22.219], [-2.947, 1.884, 22.218], [-4.603, 0.054, 23.042], [-7.919, 0.06, 22.993], [-11.262, 0.064, 22.961], [-14.618, 0.059, 23.007], [-1.272, 0.058, 23.033], [-6.23, 3.755, 23.87], [-9.58, 3.751, 23.834], [-12.974, 3.762, 23.853], [-16.298, 3.753, 23.89], [-2.937, 3.755, 23.892], [-4.58, 1.918, 24.722], [-7.897, 1.93, 24.654], [-11.287, 1.928, 24.636], [-14.631, 1.926, 24.683], [-1.282, 1.917, 24.707]]}}, {"contact_face": "(010)", "contact_strains_percent": [2.2, -0.3], "area_angstrom2": 73.9, "formula": "Ge33In37P36Pd38", "electron_barrier_eV": 0.42, "hole_barrier_eV": 0.92, "interface_energy_J_per_m2": 0.83, "k_mesh": [4, 2, 1], "largest_force_eV_per_angstrom": 0.054, "relaxation_settled": true, "thickest_mixed_layer_angstrom": 0.6, "contact_atoms": 71, "contact_atoms_over_3.6_angstrom_from_the_semiconductors": 52, "structure_from_the_learned_potential": {"lattice_angstrom": [[0.0, 5.904, 0.0], [-12.523, 0.0, 0.0], [-5.458, -0.215, 41.24]], "species": ["Pd", "Ge", "Pd", "Ge", "Ge", "Pd", "Ge", "Pd", "Pd", "Pd", "Ge", "Pd", "Ge", "Pd", "Ge", "Pd", "P", "In", "P", "P", "In", "In", "P", "In", "In", "P", "In", "P", "P", "In", "P", "P", "In", "In", "In", "In", "In", "P", "P", "P", "In", "In", "In", "P", "P", "P", "In", "In", "In", "P", "P", "P", "In", "In", "In", "P", "P", "P", "In", "In", "In", "P", "P", "P", "In", "In", "In", "P", "P", "P", "In", "In", "P", "In", "P", "P", "P", "In", "P", "In", "P", "In", "In", "In", "P", "In", "P", "P", "Pd", "In", "Ge", "Pd", "Pd", "Ge", "Pd", "Pd", "Pd", "Ge", "Ge", "Ge", "Ge", "Pd", "Pd", "Pd", "Ge", "Ge", "Ge", "Ge", "Pd", "Pd", "Pd", "Pd", "Pd", "Pd", "Pd", "Pd", "Ge", "Ge", "Ge", "Ge", "Ge", "Ge", "Ge", "Ge", "Pd", "Pd", "Pd", "Pd", "Pd", "Pd", "Pd", "Pd", "Ge", "Ge", "Ge", "Ge", "Ge", "Ge", "Ge", "Ge", "Pd", "Pd", "Pd", "Pd"], "cartesian_positions_angstrom": [[-4.126, 5.638, -15.464], [-8.731, 3.665, -15.327], [-4.836, 2.792, -15.386], [-6.39, 0.857, -15.282], [-0.324, 0.709, -15.279], [-11.172, 2.612, -15.328], [-2.489, 3.798, -15.25], [-10.48, 5.543, -15.258], [-7.939, 5.484, -13.874], [-1.13, 2.499, -13.718], [-9.555, 1.439, -13.684], [-7.197, 2.57, -13.607], [-5.582, 4.489, -13.631], [-1.748, 5.556, -13.547], [-12.043, 4.327, -13.529], [-9.821, 3.708, -12.741], [-2.101, 1.53, -11.758], [-4.26, 5.919, -11.711], [-6.36, 1.54, -11.571], [-10.363, 1.565, -11.398], [0.036, 0.129, -11.33], [-8.319, 5.811, -11.22], [-4.162, 4.485, -9.514], [-2.131, 2.934, -9.529], [-6.19, 2.921, -9.451], [-0.04, 4.43, -9.363], [-10.431, 3.062, -9.304], [-8.282, 4.371, -9.194], [-2.102, 1.511, -7.365], [-4.15, 5.87, -7.346], [-6.205, 1.487, -7.314], [-10.455, 1.463, -7.299], [-0.042, 5.92, -7.285], [-8.314, 0.072, -7.237], [-10.436, 2.952, -5.218], [-6.262, 2.952, -5.218], [-2.087, 2.952, -5.218], [0.0, 4.428, -5.218], [-8.349, 4.428, -5.218], [-4.174, 4.428, -5.218], [-8.349, 0.0, -3.131], [-4.174, 0.0, -3.131], [0.0, 0.0, -3.131], [-10.436, 1.476, -3.131], [-6.262, 1.476, -3.131], [-2.087, 1.476, -3.131], [-6.262, 2.952, -1.044], [-2.087, 2.952, -1.044], [-10.436, 2.952, -1.044], [-8.349, 4.428, -1.044], [-4.174, 4.428, -1.044], [0.0, 4.428, -1.044], [-4.174, 0.0, 1.044], [0.0, 0.0, 1.044], [-8.349, 0.0, 1.044], [-6.262, 1.476, 1.044], [-2.087, 1.476, 1.044], [-10.436, 1.476, 1.044], [-2.087, 2.952, 3.131], [-10.436, 2.952, 3.131], [-6.262, 2.952, 3.131], [-4.174, 4.428, 3.131], [0.0, 4.428, 3.131], [-8.349, 4.428, 3.131], [0.0, 0.0, 5.218], [-8.349, 0.0, 5.218], [-4.174, 0.0, 5.218], [-2.087, 1.476, 5.218], [-10.436, 1.476, 5.218], [-6.262, 1.476, 5.218], [-6.294, 3.002, 7.259], [-2.062, 2.966, 7.292], [-4.167, 4.418, 7.307], [-10.46, 2.933, 7.321], [-8.392, 4.438, 7.318], [-12.515, 4.453, 7.35], [-6.316, 1.425, 9.247], [-4.18, 0.08, 9.346], [-2.053, 1.46, 9.356], [-8.412, 5.881, 9.45], [-10.452, 1.529, 9.452], [-12.489, 5.884, 9.502], [-6.336, 2.858, 11.293], [-2.087, 2.974, 11.391], [-4.21, 4.429, 11.407], [-10.423, 3.007, 11.605], [-8.303, 4.521, 11.605], [-0.018, 4.464, 11.71], [-4.614, 0.554, 12.791], [-9.089, 1.264, 13.396], [-2.383, 1.208, 13.554], [-0.12, 2.401, 13.619], [-7.215, 5.274, 13.672], [-4.886, 4.184, 13.747], [-0.797, 5.268, 13.802], [-6.49, 2.332, 13.916], [-3.944, 2.372, 15.302], [-11.94, 0.641, 15.339], [-1.574, 3.443, 15.343], [-8.041, 3.586, 15.354], [-5.732, 0.496, 15.376], [-3.274, 5.353, 15.387], [-9.627, 5.482, 15.556], [-10.336, 2.505, 15.581], [-4.75, 4.229, 17.119], [-11.068, 4.279, 17.172], [-2.592, 1.306, 17.133], [-8.845, 1.317, 17.17], [-0.91, 5.348, 17.079], [-7.172, 5.32, 17.184], [-0.207, 2.395, 17.224], [-6.45, 2.386, 17.042], [-4.066, 2.424, 18.898], [-10.318, 2.417, 18.926], [-3.319, 5.384, 18.888], [-9.572, 5.367, 18.913], [-12.004, 0.538, 18.89], [-5.729, 0.569, 18.893], [-1.665, 3.533, 18.901], [-7.888, 3.487, 18.873], [-4.785, 4.268, 20.647], [-11.053, 4.272, 20.65], [-2.602, 1.316, 20.656], [-8.845, 1.314, 20.665], [-0.937, 5.349, 20.665], [-7.18, 5.349, 20.665], [-0.2, 2.401, 20.64], [-6.444, 2.395, 20.655], [-4.066, 2.428, 22.422], [-10.327, 2.415, 22.398], [-3.316, 5.369, 22.406], [-9.578, 5.374, 22.401], [-12.008, 0.547, 22.428], [-5.73, 0.574, 22.419], [-1.654, 3.51, 22.414], [-7.904, 3.492, 22.427], [-4.799, 4.263, 24.163], [-11.054, 4.256, 24.123], [-2.627, 1.268, 24.171], [-8.861, 1.341, 24.188], [-0.914, 5.342, 24.252], [-7.191, 5.359, 24.126], [-0.204, 2.367, 24.134], [-6.478, 2.406, 24.226]]}, "structure_relaxed_in_r2scan": {"lattice_angstrom": [[0.0, 5.904, 0.0], [-12.523, 0.0, 0.0], [-5.455, -0.195, 41.175]], "species": ["Pd", "Ge", "Pd", "Ge", "Ge", "Pd", "Ge", "Pd", "Pd", "Pd", "Ge", "Pd", "Ge", "Pd", "Ge", "Pd", "P", "In", "P", "P", "In", "In", "P", "In", "In", "P", "In", "P", "P", "In", "P", "P", "In", "In", "In", "In", "In", "P", "P", "P", "In", "In", "In", "P", "P", "P", "In", "In", "In", "P", "P", "P", "In", "In", "In", "P", "P", "P", "In", "In", "In", "P", "P", "P", "In", "In", "In", "P", "P", "P", "In", "In", "P", "In", "P", "P", "P", "In", "P", "In", "P", "In", "In", "In", "P", "In", "P", "P", "Pd", "In", "Ge", "Pd", "Pd", "Ge", "Pd", "Pd", "Pd", "Ge", "Ge", "Ge", "Ge", "Pd", "Pd", "Pd", "Ge", "Ge", "Ge", "Ge", "Pd", "Pd", "Pd", "Pd", "Pd", "Pd", "Pd", "Pd", "Ge", "Ge", "Ge", "Ge", "Ge", "Ge", "Ge", "Ge", "Pd", "Pd", "Pd", "Pd", "Pd", "Pd", "Pd", "Pd", "Ge", "Ge", "Ge", "Ge", "Ge", "Ge", "Ge", "Ge", "Pd", "Pd", "Pd", "Pd"], "cartesian_positions_angstrom": [[-4.133, 5.623, -15.452], [-8.753, 3.653, -15.341], [-4.806, 2.762, -15.376], [-6.4, 0.854, -15.296], [-0.335, 0.705, -15.298], [-11.173, 2.585, -15.336], [-2.487, 3.82, -15.283], [-10.51, 5.527, -15.224], [-7.938, 5.464, -13.888], [-1.168, 2.5, -13.737], [-9.527, 1.431, -13.731], [-7.199, 2.574, -13.614], [-5.581, 4.491, -13.647], [-1.739, 5.554, -13.516], [-12.047, 4.303, -13.524], [-9.833, 3.682, -12.752], [-2.098, 1.519, -11.764], [-4.266, 5.91, -11.715], [-6.346, 1.547, -11.568], [-10.354, 1.609, -11.411], [0.053, 0.144, -11.331], [-8.308, 5.806, -11.238], [-4.162, 4.492, -9.514], [-2.13, 2.937, -9.536], [-6.189, 2.923, -9.445], [-0.038, 4.435, -9.368], [-10.438, 3.045, -9.285], [-8.293, 4.37, -9.199], [-2.107, 1.515, -7.367], [-4.152, 5.871, -7.345], [-6.21, 1.49, -7.314], [-10.457, 1.458, -7.287], [-0.048, 5.919, -7.286], [-8.314, 0.069, -7.241], [-10.436, 2.952, -5.218], [-6.262, 2.952, -5.218], [-2.087, 2.952, -5.218], [0.0, 4.428, -5.218], [-8.349, 4.428, -5.218], [-4.174, 4.428, -5.218], [-8.349, 0.0, -3.131], [-4.174, 0.0, -3.131], [0.0, 0.0, -3.131], [-10.436, 1.476, -3.131], [-6.262, 1.476, -3.131], [-2.087, 1.476, -3.131], [-6.262, 2.952, -1.044], [-2.087, 2.952, -1.044], [-10.436, 2.952, -1.044], [-8.349, 4.428, -1.044], [-4.174, 4.428, -1.044], [0.0, 4.428, -1.044], [-4.174, 0.0, 1.044], [0.0, 0.0, 1.044], [-8.349, 0.0, 1.044], [-6.262, 1.476, 1.044], [-2.087, 1.476, 1.044], [-10.436, 1.476, 1.044], [-2.087, 2.952, 3.131], [-10.436, 2.952, 3.131], [-6.262, 2.952, 3.131], [-4.174, 4.428, 3.131], [0.0, 4.428, 3.131], [-8.349, 4.428, 3.131], [0.0, 0.0, 5.218], [-8.349, 0.0, 5.218], [-4.174, 0.0, 5.218], [-2.087, 1.476, 5.218], [-10.436, 1.476, 5.218], [-6.262, 1.476, 5.218], [-6.297, 2.994, 7.27], [-2.057, 2.963, 7.294], [-4.17, 4.411, 7.296], [-10.463, 2.936, 7.32], [-8.392, 4.441, 7.322], [-12.518, 4.458, 7.356], [-6.314, 1.429, 9.275], [-4.184, 0.054, 9.332], [-2.064, 1.451, 9.359], [-8.424, 5.893, 9.443], [-10.466, 1.539, 9.456], [-12.492, 5.88, 9.518], [-6.378, 2.879, 11.331], [-2.106, 2.972, 11.39], [-4.226, 4.452, 11.426], [-10.419, 2.984, 11.627], [-8.34, 4.547, 11.597], [-0.033, 4.443, 11.73], [-4.605, 0.53, 12.854], [-9.033, 1.294, 13.435], [-2.38, 1.196, 13.567], [-0.166, 2.428, 13.626], [-7.204, 5.272, 13.693], [-4.883, 4.165, 13.804], [-0.76, 5.283, 13.836], [-6.492, 2.325, 13.96], [-3.914, 2.374, 15.299], [-11.94, 0.687, 15.382], [-1.575, 3.459, 15.396], [-8.032, 3.607, 15.396], [-5.71, 0.491, 15.41], [-3.275, 5.343, 15.424], [-9.648, 5.486, 15.567], [-10.319, 2.509, 15.571], [-4.767, 4.23, 17.14], [-11.087, 4.27, 17.184], [-2.582, 1.31, 17.147], [-8.817, 1.322, 17.179], [-0.912, 5.356, 17.088], [-7.176, 5.311, 17.196], [-0.194, 2.386, 17.252], [-6.438, 2.383, 17.056], [-4.046, 2.434, 18.892], [-10.302, 2.437, 18.936], [-3.323, 5.398, 18.892], [-9.576, 5.39, 18.905], [-11.977, 0.541, 18.886], [-5.72, 0.586, 18.885], [-1.677, 3.548, 18.903], [-7.899, 3.5, 18.864], [-4.781, 4.256, 20.629], [-11.059, 4.262, 20.633], [-2.602, 1.309, 20.646], [-8.834, 1.296, 20.644], [-0.924, 5.342, 20.656], [-7.16, 5.326, 20.649], [-0.22, 2.381, 20.616], [-6.453, 2.388, 20.633], [-4.063, 2.444, 22.395], [-10.316, 2.436, 22.355], [-3.331, 5.38, 22.376], [-9.584, 5.396, 22.364], [-11.989, 0.561, 22.396], [-5.71, 0.581, 22.377], [-1.661, 3.522, 22.383], [-7.92, 3.502, 22.394], [-4.806, 4.269, 24.119], [-11.066, 4.254, 24.074], [-2.609, 1.268, 24.119], [-8.839, 1.343, 24.139], [-0.916, 5.335, 24.181], [-7.198, 5.351, 24.06], [-0.201, 2.359, 24.093], [-6.469, 2.405, 24.176]]}}], "notes_on_the_results": {"notes": ["the search could add or remove atoms at the chemical potentials given, as if from a reservoir, and the interface energy includes what that gained; had the two crystals been their only source, with pure elements left over, the same cells would give 1.07 J/m², or less if those elements reacted in turn"]}, "run_times": ["structure search with the learned potential PET-MAD, 2 runs (144 to 203 atoms): 1,128 to 1,235 s each on 16 vCPUs (AMD EPYC).", "r²SCAN relaxation in our DFT code (203 atoms): 299 s on 60 vCPUs (Intel Xeon).", "r²SCAN single point in our DFT code (203 atoms): 719 s on 60 vCPUs (Intel Xeon).", "r²SCAN relaxation in our DFT code (144 atoms): 237 s on 16 vCPUs (AMD EPYC).", "r²SCAN single point in our DFT code (144 atoms): 171 s on 16 vCPUs (Intel Xeon)."]}